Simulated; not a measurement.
{"formula": "C5H8O5", "space_group": "C2", "property": "spontaneous polarisation and its reversal", "method": {"name": "r²SCAN+rVV10, by the Berry phase along a path from a relaxed non-polar structure, at 0 K", "program": "The DFT code, with our own scripts for that structure, the path, the branch and the barrier", "known_error": "No measurement tests this route's polarisation, but those of 22 ferroelectric phases were typically 28% from the measured ones in our tests."}, "notes": ["The polarisation by this route is the change from the reference, a non-polar structure halfway to the reversed crystal, on the one branch that the Berry phase follows over 8 points of a path from there to the crystal, which are interpolated and not relaxed. It is the charge that this route carries, and one that moves other atoms, or turns whole molecules, can give another size or the opposite sign.", "Protons move on this route. One that turns whole molecules or groups right over isn't tried, and may be far easier, with a polarisation of another size or the opposite sign.", "The reference was relaxed with its symmetry held, and is given with its own axes, origin and order of sites.", "The reference is the top of the path. Another route could be easier.", "The ideal field comes from the path's steepest slope of the energy against the polarisation, with the whole crystal turning over at once. Real crystals switch at far lower fields, by moving the walls between domains, if they don't break down first.", "The remaining notes are on the crystal's structure and ground state.", "In a crystal of molecules, the gap in r²SCAN+rVV10 was typically 35 to 45% narrower than by G₀W₀ in our tests."], "caution": "Some of these results are doubtful; see the notes after them.", "structure": {"cell": {"a": 22.403, "b": 4.074, "c": 6.942, "beta": 100.18}, "sites": [["C", "4c", 0.0749, 0, 0.3446], ["C", "4c", 0.0868, 0.7012, 0.0627], ["C", "4c", 0.1045, 0.115, 0.5481], ["C", "4c", 0.1693, 0.2272, 0.5527], ["C", "4c", 0.202, 0.2993, 0.7556], ["H", "4c", 0.0339, 0.2857, 0.643], ["H", "4c", 0.0495, 0.5356, 0.0746], ["H", "4c", 0.0705, 0.9026, 0.9646], ["H", "4c", 0.1045, 0.8989, 0.6427], ["H", "4c", 0.1237, 0.5713, 0.0138], ["H", "4c", 0.1707, 0.4417, 0.4597], ["H", "4c", 0.1953, 0.0348, 0.4953], ["H", "4c", 0.2336, 0.072, 0.1047], ["O", "4c", 0.0224, 0.0552, 0.2719], ["O", "4c", 0.0714, 0.3752, 0.6107], ["O", "4c", 0.1122, 0.8287, 0.2549], ["O", "4c", 0.1914, 0.1551, 0.9012], ["O", "4c", 0.2442, 0.5242, 0.759]], "relaxed_in": "r²SCAN+rVV10", "starting_structure": "a measured one from the Crystallography Open Database"}, "values": {"spontaneous_polarisation_μC_per_cm2": null, "switching_barrier_upper_bound_meV_per_atom": 387, "polar_well_depth_upper_bound_meV_per_atom": null, "ideal_switching_field_upper_bound_MV_per_cm": 53.7, "polarisation_by_this_route_μC_per_cm2": 170, "its_components_along_the_axes_μC_per_cm2": {"b": -170}, "quanta_between_branches_μC_per_cm2": {"b": 20.9}, "shifts_along_the_polarisation_Å": {"C1": 0.76, "C2": -0.06, "C3": 0.3, "C4": -0.16, "C5": -0.45, "H1": -0.4, "H2": -0.49, "H3": 0.24, "H4": -0.86, "H5": 0.47, "H6": 0.06, "H7": -0.47, "H8": 0.47, "O1": 0.54, "O2": -0.76, "O3": -0.57, "O4": 0.13, "O5": 0.67}, "reference_band_gap_eV": 1.43, "reference_energy_above_the_crystal_meV_per_atom": 387, "reference_structure": {"space_group": "C2/m", "cell": {"a": 24.316, "b": 3.026, "c": 7.566, "beta": 101.11}, "sites": [["C", "4i", 0.0749, 0, 0.3553], ["C", "4i", 0.1104, 0, 0.5425], ["C", "4i", 0.1737, 0, 0.5603], ["C", "4i", 0.2058, 0, 0.7498], ["C", "4i", 0.4182, 0, 0.9354], ["H", "4i", 0.0463, 0, 0.6628], ["H", "4i", 0.2254, 0, 0.1432], ["H", "4i", 0.3844, 0, 0.0107], ["H", "4i", 0.3925, 0, 0.4725], ["H", "8j", 0.0541, 0.2265, 0.0259], ["H", "8j", 0.1873, 0.2681, 0.486], ["O", "4i", 0.0253, 0, 0.3109], ["O", "4i", 0.0871, 0, 0.6949], ["O", "4i", 0.1929, 0, 0.8922], ["O", "4i", 0.2483, 0, 0.2641], ["O", "4i", 0.3966, 0, 0.7468]]}}, "ground_state": {"method": "r²SCAN+rVV10", "program": "dft", "energy_above_hull_meV_per_atom": 172, "magnetic_order": "none"}, "notes_on_the_results": {"notes": ["The polarisation is given as this route's and not as the crystal's, since the route breaks covalent bonds of C and O, and so doesn't show that a field could reverse the crystal.", "The shifts of the crystal's sites run from the reference to the crystal, and are measured from the mean of the O atoms. The largest shift in any direction is 1.19 Å, of H.", "The path has a gap at every point that was calculated.", "The reference lies so high that it says little of how firmly the crystal is polar, and no depth is given for the polar well."]}, "run_times": {"this_property": ["r²SCAN+rVV10 relaxation, 3 runs (36 atoms): from 19 s (160 k-points, 2 steps) to 3.2 min (36 k-points, 24 steps) on 16 vCPUs (Intel Xeon), summing to 5.9 min.", "r²SCAN+rVV10 single point with band energies, 2 runs (36 atoms, 48 k-points): 36 s (bands at 100 k-points) and 43 s (bands at 9 k-points) on 16 vCPUs (Intel Xeon).", "r²SCAN+rVV10 single point with Berry-phase polarisation, 8 runs (36 atoms, 256 k-points): 47 to 89 s each on 16 vCPUs, summing to 8.4 min.", "Together these used 4.2 vCPU-hours."]}}